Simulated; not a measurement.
{"formula": "Li2Nb4O11", "space_group": "C2/m", "property": "orbital make-up of the electronic states", "method": {"name": "r²SCAN+rVV10, with Löwdin's projections of the states", "program": "our DFT code", "known_error": "In our tests on 61 crystals, our DFT code and VASP agreed within 0.05 eV on a centre and 1 point on a share nine times in ten, but another choice of orbitals often changes a share by 10 to 60% of itself, and typically moves a centre by 0.1 eV, or by 0.3 for an early metal's d and 0.7 for a metal's p."}, "notes": ["Our DFT code projects the states on free atoms' orbitals, made orthogonal by Löwdin's method, and our own script averages over energy, so counts and shares are approximate.", "A shell's centre is the mean energy of the middle 80% of its filled states, over all its element's atoms, and its marks are the means around their 10% and 90% points. Its count includes its share of the bonds, so a formally empty shell has one too.", "What a shell has below the lowest energy that is counted, as in the 2s bands of N, O and F, is left out, so its count can be short.", "Energies are from the valence-band top, and states are counted down to −12 eV. A shell may have gaps between its marks, so its centre is a mean and needn't be a level. Weight in a distant band can pull a mark far out, and the centre too.", "The shares of the highest filled and the lowest empty state are means over any states that are degenerate with them. Those within 0.3 eV can differ, since a flatter band nearby can outweigh that state.", "The rest of the states lies in shells that aren't named, such as most elements' outer s, or in no orbital, as between the atoms. Most metals' empty p shells aren't projected on, so their neighbours' counts and shares take in part of that weight.", "The remaining notes are on the crystal's structure and ground state.", "In a wide-gap oxide of Ti, V, Nb, Ta, Mo or W, the gap in r²SCAN+rVV10 is typically 0 to 15% below the measured edge of absorption, by our tests."], "structure": {"cell": {"a": 15.499, "b": 3.735, "c": 9.365, "beta": 124.78}, "sites": [["Li", "4i", 0.0991, 0, 0.7317], ["Nb", "4i", 0.1509, 0, 0.1342], ["Nb", "4i", 0.3667, 0, 0.57], ["O", "2a", 0, 0, 0], ["O", "4i", 0.1688, 0, 0.4166], ["O", "4i", 0.1685, 0, 0.9676], ["O", "4i", 0.3127, 0, 0.3338], ["O", "4i", 0.348, 0, 0.788], ["O", "4i", 0.4966, 0, 0.3301]], "relaxed_in": "r²SCAN+rVV10", "starting_structure": "a calculated one from the Materials Project"}, "values": {"filled_shells": {"Nb 4d": {"electrons_per_atom": 2.6, "centre_eV": -3.27, "lower_mark_eV": -4.9, "upper_mark_eV": -1.5}, "O 2p": {"electrons_per_atom": 4.8, "centre_eV": -2.09, "lower_mark_eV": -4.5, "upper_mark_eV": -0.5}}, "shares_within_0.3_eV_of_the_valence_band_top_percent": {"O 2p": 97, "Nb 4d": 2, "the rest": 2}, "shares_within_0.3_eV_of_the_conduction_band_bottom_percent": {"Nb 4d": 95, "O 2p": 4, "the rest": 1}, "shares_of_the_highest_filled_state_percent": {"O 2p": 97, "Nb 4d": 1, "the rest": 2}, "shares_of_the_lowest_empty_state_percent": {"Nb 4d": 97, "O 2p": 2}}, "ground_state": {"method": "r²SCAN+rVV10", "program": "our DFT code", "energy_above_hull_meV_per_atom": 111, "magnetic_order": "none"}, "notes_on_the_results": {"notes": ["The remaining notes are on the crystal's structure and ground state.", "Another structure of this formula, one from the Materials Project in space group C2/c, lies 56 meV per atom below the crystal."]}, "run_times": {"this_property": ["Our DFT code, r²SCAN+rVV10 single point with density of states (17 atoms, 7×7×7 k-mesh, 16×16×16 k-mesh for the density of states): 1.7 min on 16 vCPUs (AMD EPYC)."]}}